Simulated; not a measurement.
{"material": "amorphous Mg₃₆Al₃₅Hf₂₉ oxide", "nominal_atomic_percent": {"Al": 14.2, "Hf": 11.76, "Mg": 14.6, "O": 59.43}, "how_its_cells_were_made": "The learned potential PET-MAD-S 1.6 cooled 6 melts of about 99 atoms (starting temperature 4000 to 4400 K) at 88 to 97 K/ps, with its pressure corrected to DFT's, to 45% of their starting temperature, and then to 300 K in a few ps. VASP, in r²SCAN+rVV10 without spin, then relaxed each glass's atoms and volume at 0 K. Springs kept the hot anions from pairing. So fast a quench leaves more disorder than a real glass has, and the composition may really crystallise or unmix.", "cell": "Number 2 of 6. One cell's values scatter about the glass's.", "atoms_in_the_cell": {"Al": 14, "Hf": 12, "Mg": 14, "O": 59}, "structure": {"method": "A learned potential's quench, last relaxed in r²SCAN+rVV10 by our DFT code.", "cubic_cell_side_angstrom": 10.389, "positions_angstrom": {"Al": [[8.52, 5.15, 1.25], [4.18, 0.47, 1.96], [8.55, 9.54, 7.96], [1.4, 3.01, 5.94], [3.01, 7.69, 7.99], [4.84, 2.05, 9.82], [2.24, 2.62, 0.75], [1.4, 9.14, 0.26], [6.32, 8.28, 3.18], [10.1, 1.02, 0.78], [3.57, 5.33, 6.34], [9.31, 1.27, 5.5], [1.23, 6.32, 5.65], [6.61, 10.36, 5.54]], "Hf": [[6.4, 5.36, 9.55], [0.61, 9.18, 6.1], [4.43, 2.51, 4.19], [3.63, 0.46, 6.8], [4.14, 8.05, 0.7], [0.1, 3.89, 9.22], [1.04, 6.01, 1.11], [6.51, 3.22, 6.4], [7.08, 2.73, 2.1], [9.45, 6.25, 3.86], [6.22, 5.28, 4.0], [1.56, 10.37, 3.18]], "Mg": [[4.04, 8.25, 4.9], [5.85, 8.42, 8.04], [2.92, 5.85, 3.36], [4.46, 4.68, 1.4], [8.21, 6.38, 6.97], [8.84, 8.1, 0.7], [8.79, 10.2, 3.01], [7.71, 2.39, 9.42], [0.63, 1.17, 8.38], [9.32, 3.98, 6.4], [3.09, 4.73, 9.42], [0.03, 3.44, 2.89], [6.73, 9.9, 0.44], [0.09, 6.9, 8.56]], "O": [[4.12, 8.75, 7.03], [4.38, 1.34, 8.31], [7.96, 0.52, 4.62], [9.68, 0.21, 7.02], [1.96, 4.66, 6.14], [4.77, 3.81, 9.99], [0.95, 5.28, 3.29], [0.4, 2.89, 7.36], [8.62, 4.43, 2.99], [3.68, 6.02, 7.93], [3.16, 1.19, 3.26], [7.81, 6.38, 0.18], [1.9, 2.91, 9.44], [5.46, 1.6, 2.6], [5.1, 9.33, 2.03], [8.7, 1.53, 1.92], [0.01, 2.7, 4.84], [0.02, 0.08, 4.55], [8.35, 9.56, 9.7], [9.59, 2.07, 9.69], [4.07, 4.27, 3.35], [6.29, 4.73, 2.1], [2.88, 2.1, 5.71], [5.41, 8.89, 9.83], [6.58, 6.62, 8.03], [2.44, 9.48, 4.83], [9.59, 6.65, 1.91], [0.32, 7.76, 10.38], [2.64, 6.97, 1.78], [5.41, 1.32, 5.76], [7.53, 6.95, 3.95], [5.77, 9.14, 4.65], [2.53, 4.35, 1.12], [7.6, 8.95, 2.09], [1.81, 10.34, 7.32], [4.84, 4.32, 5.76], [9.29, 5.15, 8.2], [2.63, 9.61, 1.56], [6.38, 1.47, 0.13], [0.84, 0.23, 10.0], [0.0, 9.84, 1.86], [8.25, 2.32, 6.49], [7.65, 3.82, 0.36], [1.31, 5.57, 9.45], [6.66, 3.64, 8.29], [6.46, 3.17, 4.15], [9.35, 8.07, 7.34], [10.15, 4.37, 0.84], [7.46, 4.91, 5.77], [5.03, 6.94, 3.42], [1.46, 7.46, 7.12], [9.96, 5.66, 5.74], [3.65, 1.55, 0.65], [0.39, 7.69, 4.64], [3.02, 6.59, 5.18], [4.82, 6.24, 0.19], [0.99, 1.93, 1.84], [2.73, 8.34, 9.6], [7.0, 9.74, 7.15]]}}, "density": {"method": "The volume that VASP's r²SCAN+rVV10 gave after the learned potential's quench.", "known_error": "It was 4% from the measured density (root mean square) in 45 oxide glasses and dense films.", "g_per_cm3": 5.63}, "thermal_conductivity": {"method": "Calculated by the harmonic theory of Allen and Feldman, in r²SCAN+rVV10 without spin, by our plane-wave PAW DFT code. That relaxed the cell's atoms again at its volume, to 0.003 eV/Å, and found its force constants by perturbation theory, at 500 eV and Γ. They were interpolated to 4×4×4 wavevectors, with the long-ranged forces of the Born charges. A mode's diffusivity sums its couplings to the others by the heat flux, and we gave that sum's delta function a Gaussian's standard deviation of 1.3 meV, which is four spacings of the lower half of the modes. The modes have Bose–Einstein statistics, and the structure is frozen at every temperature. Anharmonicity, the long free paths of sound waves, any electrons' heat and a film's interfaces are left out.", "known_error": "It usually reads low, and it failed its check on films. For about 55 bulk oxide glasses at room temperature, it gave a median 0.8 of the measured value, and 0.65 to 1.1 for eight in ten. About a quarter of those were measured as diffusivities, which we multiplied by our own heat capacities. For 19 oxide and nitride films the median was 0.8 too, but that range was 0.5 to 1.6, and it predicted the changes between one laboratory's films no better than assuming none. In–Zn and In–Ga–Zn oxides read 0.45 to 0.75, and no oxide of Hf or Zr could be checked. Other temperatures are nearly unchecked, and the cold values can be much lower still, as Si₃N₄'s was at 100 K.", "at_300_k_w_per_m_k": 1.04, "along_x_y_and_z_at_300_k_w_per_m_k": [1.1, 1.01, 1.01], "by_temperature_w_per_m_k": {"100 K": 0.416, "150 K": 0.644, "200 K": 0.82, "250 K": 0.948, "300 K": 1.04, "400 K": 1.15, "500 K": 1.22, "600 K": 1.26}}, "dielectric_response": {"method": "Perturbation theory in r²SCAN+rVV10 by our DFT code, on a shifted 2×2×2 mesh, with the ions' part from the harmonic modes at Γ. One soft mode can dominate that part in a cell.", "known_error": "These weren't themselves checked against measurements. In 356 oxide cells both constants were a median 2% above those of a method in VASP, whose static constant erred by about 25% against measured oxides. That one was 1.6 to 1.8 times too high for five of nine films with much La or Zr, and only 0.4 to 0.6 of the four highest measured constants, those of Nb₂O₅, SrTa₂O₆, LaLuO₃ and a bismuth borate.", "electronic_dielectric_constant": 3.4, "static_dielectric_constant": 13.0, "mean_born_charges_e": {"Al": 2.82, "Hf": 4.57, "Mg": 2.07, "O": -2.09}}, "run_times": ["r²SCAN+rVV10 relaxation, perturbation theory with a field and Allen–Feldman sums in our DFT code (99 atoms): 547 s on 16 vCPUs (AMD EPYC)."]}